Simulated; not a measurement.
{"material": "amorphous Lu₀.₇Hf₀.₃O₁.₂N₀.₃ on GaN", "family": "amorphous insulators on GaN and silicon carbide", "design": {"channel": "GaN", "host": "Lu", "guest": "Hf", "share": 0.3, "nitrogen": 0.2}, "what": "one periodic stack of amorphous Lu₀.₇Hf₀.₃O₁.₂N₀.₃ and GaN(0001), with two interfaces", "formula": "Ga120Hf13Lu30H18N134O59", "method": "Quenched from the melt with the learned potential PET-MAD, and partly relaxed in r²SCAN with the channel's inner planes held. The barriers use this stack's line-up, HSE06 edges for the channel, and dielectric-dependent PBE0 edges for the vibrating glass. The channel is two mirrored halves, whose backs are capped with hydrogen and face each other across a gap.", "check_against_measurements": {"summary": "Barriers for holes were compared with 18 photoemission values from three groups, mostly of simple oxides on GaN. A change of insulator within one group's values was 0.63 eV off, against 1.03 eV for predicting no change, but among the metal oxides alone it was hardly better than predicting no change. Barriers for electrons failed the same check (1.6 eV off, no better than no change), and oxynitrides, the interface's own dipole and the other properties are unchecked.", "properties": {"barrier for holes": {"bar": "missed, with an error in a change of 0.63 eV, where 0.5 was allowed and predicting no change gives 1.03", "least_change_taken_as_resolved": "0.65 eV"}}, "failed": {"barrier for electrons": "an error in a change of 1.63 eV, against a bar of 0.50 and 1.60 for predicting no change"}}, "known_limit": "Against 12 measured cases on GaN and SiC, ten of this method's conduction edges were within about 0.8 eV, as often high as low. MgO's was about 3 eV too low, and that of an oxide of Al and Ti 1.5 eV too high. So a change in the barrier for electrons between insulators was no better than predicting none.", "caveats": ["By our own rule, a cell is partly crystallised if its cations' strongest Bragg peak is over half a perfect crystal's. Glassy ones have 0.15 to 0.4 of it, and some lie between.", "The hybrid's gaps of these glasses can miss those of real films by about 2 eV either way. Silica's is 9.9 eV against a measured 8.9 (Afanas'ev and Stesmans, 2000), and MgO's barriers on GaN are 2.3 eV for holes and 0.1 for electrons, against a measured 1.2 and 2.8 (Supardan and colleagues, 2019)."], "quench_ps": 13.8, "partly_crystallised": false, "strongest_bragg_peak_of_the_cations": 0.439, "barriers_ev": {"electrons": 1.278, "holes": 0.001}, "r2scan_gap_at_one_k_point_ev": 1.65, "largest_force_left_ev_angstrom": 0.065, "structure_from_learned_potential": {"lattice_angstrom": [[9.567, 5.524, 0.0], [-9.567, 5.524, 0.0], [0.0, 0.0, 47.439]], "sites_fractional": [["Ga", 0.0011, 0.5, 0.5899], ["Ga", 0.1638, 0.8316, 0.59], ["Ga", 0.9965, 0.9995, 0.591], ["Ga", 0.1711, 0.3378, 0.592], ["Ga", 0.3341, 0.6663, 0.594], ["Ga", 0.3289, 0.1673, 0.5907], ["Ga", 0.501, 0.4997, 0.5833], ["Ga", 0.665, 0.8352, 0.5923], ["Ga", 0.501, 0.0002, 0.59], ["Ga", 0.6746, 0.3332, 0.593], ["Ga", 0.8327, 0.6656, 0.5907], ["Ga", 0.8329, 0.1646, 0.5898], ["N", 0.1699, 0.6677, 0.5778], ["N", 0.3311, 0.0006, 0.5779], ["N", 0.1626, 0.1675, 0.5778], ["N", 0.335, 0.5027, 0.5772], ["N", 0.4973, 0.8302, 0.5779], ["N", 0.5032, 0.3321, 0.5789], ["N", 0.6668, 0.6687, 0.5778], ["N", 0.8313, 0.9967, 0.5772], ["N", 0.667, 0.1673, 0.5772], ["N", 0.8345, 0.5013, 0.5773], ["N", 0.9982, 0.834, 0.5777], ["N", 0.0034, 0.3333, 0.5778], ["Ga", 0.1677, 0.6669, 0.5367], ["Ga", 0.3331, 0.9997, 0.5366], ["Ga", 0.1656, 0.1667, 0.5366], ["Ga", 0.3313, 0.5007, 0.5358], ["Ga", 0.4994, 0.8324, 0.5369], ["Ga", 0.5009, 0.331, 0.5361], ["Ga", 0.6688, 0.6694, 0.5358], ["Ga", 0.8331, 0.9995, 0.5364], ["Ga", 0.6668, 0.1668, 0.5364], ["Ga", 0.8335, 0.4999, 0.5365], ["Ga", 0.0001, 0.8338, 0.5365], ["Ga", 0.0005, 0.3332, 0.5366], ["N", 0.0, 0.5, 0.5232], ["N", 0.1667, 0.8333, 0.5232], ["N", 0.0, 0.0, 0.5232], ["N", 0.1667, 0.3333, 0.5232], ["N", 0.3333, 0.6667, 0.5232], ["N", 0.3333, 0.1667, 0.5232], ["N", 0.5, 0.5, 0.5232], ["N", 0.6667, 0.8333, 0.5232], ["N", 0.5, 0.0, 0.5232], ["N", 0.6667, 0.3333, 0.5232], ["N", 0.8333, 0.6667, 0.5232], ["N", 0.8333, 0.1667, 0.5232], ["Ga", 0.0, 0.5, 0.4819], ["Ga", 0.1667, 0.8333, 0.4819], ["Ga", 0.0, 0.0, 0.4819], ["Ga", 0.1667, 0.3333, 0.4819], ["Ga", 0.3333, 0.6667, 0.4819], ["Ga", 0.3333, 0.1667, 0.4819], ["Ga", 0.5, 0.5, 0.4819], ["Ga", 0.6667, 0.8333, 0.4819], ["Ga", 0.5, 0.0, 0.4819], ["Ga", 0.6667, 0.3333, 0.4819], ["Ga", 0.8333, 0.6667, 0.4819], ["Ga", 0.8333, 0.1667, 0.4819], ["N", 0.1667, 0.6667, 0.4685], ["N", 0.3333, 1.0, 0.4685], ["N", 0.1667, 0.1667, 0.4685], ["N", 0.3333, 0.5, 0.4685], ["N", 0.5, 0.8333, 0.4685], ["N", 0.5, 0.3333, 0.4685], ["N", 0.6667, 0.6667, 0.4685], ["N", 0.8333, 1.0, 0.4685], ["N", 0.6667, 0.1667, 0.4685], ["N", 0.8333, 0.5, 0.4685], ["N", 0.0, 0.8333, 0.4685], ["N", 1.0, 0.3333, 0.4685], ["Ga", 0.1667, 0.6667, 0.4272], ["Ga", 0.3333, 1.0, 0.4272], ["Ga", 0.1667, 0.1667, 0.4272], ["Ga", 0.3333, 0.5, 0.4272], ["Ga", 0.5, 0.8333, 0.4272], ["Ga", 0.5, 0.3333, 0.4272], ["Ga", 0.6667, 0.6667, 0.4272], ["Ga", 0.8333, 1.0, 0.4272], ["Ga", 0.6667, 0.1667, 0.4272], ["Ga", 0.8333, 0.5, 0.4272], ["Ga", 0.0, 0.8333, 0.4272], ["Ga", 1.0, 0.3333, 0.4272], ["N", 0.0, 0.5, 0.4137], ["N", 0.1667, 0.8333, 0.4137], ["N", 0.0, 0.0, 0.4137], ["N", 0.1667, 0.3333, 0.4137], ["N", 0.3333, 0.6667, 0.4137], ["N", 0.3333, 0.1667, 0.4137], ["N", 0.5, 0.5, 0.4137], ["N", 0.6667, 0.8333, 0.4137], ["N", 0.5, 0.0, 0.4137], ["N", 0.6667, 0.3333, 0.4137], ["N", 0.8333, 0.6667, 0.4137], ["N", 0.8333, 0.1667, 0.4137], ["Ga", 0.0, 0.5, 0.3725], ["Ga", 0.1667, 0.8333, 0.3725], ["Ga", 0.0, 0.0, 0.3725], ["Ga", 0.1667, 0.3333, 0.3725], ["Ga", 0.3333, 0.6667, 0.3725], ["Ga", 0.3333, 0.1667, 0.3725], ["Ga", 0.5, 0.5, 0.3725], ["Ga", 0.6667, 0.8333, 0.3725], ["Ga", 0.5, 0.0, 0.3725], ["Ga", 0.6667, 0.3333, 0.3725], ["Ga", 0.8333, 0.6667, 0.3725], ["Ga", 0.8333, 0.1667, 0.3725], ["N", 0.1667, 0.6667, 0.359], ["N", 0.3333, 1.0, 0.359], ["N", 0.1667, 0.1667, 0.359], ["N", 0.3333, 0.5, 0.359], ["N", 0.5, 0.8333, 0.359], ["N", 0.5, 0.3333, 0.359], ["N", 0.6667, 0.6667, 0.359], ["N", 0.8333, 1.0, 0.359], ["N", 0.6667, 0.1667, 0.359], ["N", 0.8333, 0.5, 0.359], ["N", 0.0, 0.8333, 0.359], ["N", 1.0, 0.3333, 0.359], ["H", 0.3333, 1.0, 0.3375], ["H", 0.1667, 0.1667, 0.3375], ["H", 0.3333, 0.5, 0.3375], ["H", 0.5, 0.8333, 0.3375], ["H", 0.6667, 0.6667, 0.3375], ["H", 0.6667, 0.1667, 0.3375], ["H", 0.8333, 0.5, 0.3375], ["H", 0.0, 0.8333, 0.3375], ["H", 1.0, 0.3333, 0.3375], ["Ga", 0.0016, 0.5072, 0.9989], ["Ga", 0.168, 0.8346, 1.0], ["Ga", 0.0009, 0.002, 0.9972], ["Ga", 0.1652, 0.3334, 0.001], ["Ga", 0.3347, 0.6697, 0.0013], ["Ga", 0.33, 0.1698, 0.9998], ["Ga", 0.5039, 0.5046, 0.0011], ["Ga", 0.6682, 0.8344, 0.9977], ["Ga", 0.5023, 0.9984, 0.0008], ["Ga", 0.6679, 0.3354, 0.0075], ["Ga", 0.8347, 0.6702, 0.9992], ["Ga", 0.8368, 0.1708, 0.9999], ["N", 0.1685, 0.6701, 0.0137], ["N", 0.3364, 0.0041, 0.0128], ["N", 0.1647, 0.1665, 0.014], ["N", 0.3349, 0.5015, 0.0139], ["N", 0.5033, 0.8344, 0.0141], ["N", 0.4994, 0.3345, 0.0135], ["N", 0.6695, 0.6703, 0.0136], ["N", 0.8341, 0.0016, 0.0126], ["N", 0.6674, 0.1674, 0.0135], ["N", 0.8334, 0.5038, 0.0139], ["N", 0.0015, 0.8358, 0.0129], ["N", 0.0002, 0.3388, 0.0137], ["Ga", 0.167, 0.6672, 0.0548], ["Ga", 0.3334, 0.0003, 0.0544], ["Ga", 0.1654, 0.1658, 0.0547], ["Ga", 0.3332, 0.5001, 0.0549], ["Ga", 0.5011, 0.833, 0.0549], ["Ga", 0.498, 0.3333, 0.0556], ["Ga", 0.6677, 0.6681, 0.0545], ["Ga", 0.8338, 0.9996, 0.0538], ["Ga", 0.6671, 0.1648, 0.0556], ["Ga", 0.8358, 0.5029, 0.0555], ["Ga", 0.0004, 0.8345, 0.0541], ["Ga", 0.0001, 0.3342, 0.0546], ["N", 0.0, 0.5, 0.0682], ["N", 0.1667, 0.8333, 0.0682], ["N", 0.0, 0.0, 0.0682], ["N", 0.1667, 0.3333, 0.0682], ["N", 0.3333, 0.6667, 0.0682], ["N", 0.3333, 0.1667, 0.0682], ["N", 0.5, 0.5, 0.0682], ["N", 0.6667, 0.8333, 0.0682], ["N", 0.5, 0.0, 0.0682], ["N", 0.6667, 0.3333, 0.0682], ["N", 0.8333, 0.6667, 0.0682], ["N", 0.8333, 0.1667, 0.0682], ["Ga", 0.0, 0.5, 0.1095], ["Ga", 0.1667, 0.8333, 0.1095], ["Ga", 0.0, 0.0, 0.1095], ["Ga", 0.1667, 0.3333, 0.1095], ["Ga", 0.3333, 0.6667, 0.1095], ["Ga", 0.3333, 0.1667, 0.1095], ["Ga", 0.5, 0.5, 0.1095], ["Ga", 0.6667, 0.8333, 0.1095], ["Ga", 0.5, 0.0, 0.1095], ["Ga", 0.6667, 0.3333, 0.1095], ["Ga", 0.8333, 0.6667, 0.1095], ["Ga", 0.8333, 0.1667, 0.1095], ["N", 0.1667, 0.6667, 0.123], ["N", 0.3333, 1.0, 0.123], ["N", 0.1667, 0.1667, 0.123], ["N", 0.3333, 0.5, 0.123], ["N", 0.5, 0.8333, 0.123], ["N", 0.5, 0.3333, 0.123], ["N", 0.6667, 0.6667, 0.123], ["N", 0.8333, 1.0, 0.123], ["N", 0.6667, 0.1667, 0.123], ["N", 0.8333, 0.5, 0.123], ["N", 0.0, 0.8333, 0.123], ["N", 1.0, 0.3333, 0.123], ["Ga", 0.1667, 0.6667, 0.1642], ["Ga", 0.3333, 1.0, 0.1642], ["Ga", 0.1667, 0.1667, 0.1642], ["Ga", 0.3333, 0.5, 0.1642], ["Ga", 0.5, 0.8333, 0.1642], ["Ga", 0.5, 0.3333, 0.1642], ["Ga", 0.6667, 0.6667, 0.1642], ["Ga", 0.8333, 1.0, 0.1642], ["Ga", 0.6667, 0.1667, 0.1642], ["Ga", 0.8333, 0.5, 0.1642], ["Ga", 0.0, 0.8333, 0.1642], ["Ga", 1.0, 0.3333, 0.1642], ["N", 0.0, 0.5, 0.1777], ["N", 0.1667, 0.8333, 0.1777], ["N", 0.0, 0.0, 0.1777], ["N", 0.1667, 0.3333, 0.1777], ["N", 0.3333, 0.6667, 0.1777], ["N", 0.3333, 0.1667, 0.1777], ["N", 0.5, 0.5, 0.1777], ["N", 0.6667, 0.8333, 0.1777], ["N", 0.5, 0.0, 0.1777], ["N", 0.6667, 0.3333, 0.1777], ["N", 0.8333, 0.6667, 0.1777], ["N", 0.8333, 0.1667, 0.1777], ["Ga", 0.0, 0.5, 0.219], ["Ga", 0.1667, 0.8333, 0.219], ["Ga", 0.0, 0.0, 0.219], ["Ga", 0.1667, 0.3333, 0.219], ["Ga", 0.3333, 0.6667, 0.219], ["Ga", 0.3333, 0.1667, 0.219], ["Ga", 0.5, 0.5, 0.219], ["Ga", 0.6667, 0.8333, 0.219], ["Ga", 0.5, 0.0, 0.219], ["Ga", 0.6667, 0.3333, 0.219], ["Ga", 0.8333, 0.6667, 0.219], ["Ga", 0.8333, 0.1667, 0.219], ["N", 0.1667, 0.6667, 0.2325], ["N", 0.3333, 1.0, 0.2325], ["N", 0.1667, 0.1667, 0.2325], ["N", 0.3333, 0.5, 0.2325], ["N", 0.5, 0.8333, 0.2325], ["N", 0.5, 0.3333, 0.2325], ["N", 0.6667, 0.6667, 0.2325], ["N", 0.8333, 1.0, 0.2325], ["N", 0.6667, 0.1667, 0.2325], ["N", 0.8333, 0.5, 0.2325], ["N", 0.0, 0.8333, 0.2325], ["N", 1.0, 0.3333, 0.2325], ["H", 0.3333, 1.0, 0.254], ["H", 0.1667, 0.1667, 0.254], ["H", 0.3333, 0.5, 0.254], ["H", 0.5, 0.8333, 0.254], ["H", 0.6667, 0.6667, 0.254], ["H", 0.6667, 0.1667, 0.254], ["H", 0.8333, 0.5, 0.254], ["H", 0.0, 0.8333, 0.254], ["H", 1.0, 0.3333, 0.254], ["O", 0.4648, 0.0135, 0.7949], ["O", 0.8438, 0.8013, 0.906], ["O", 0.1349, 0.9745, 0.6777], ["Lu", 0.0037, 0.0249, 0.7478], ["Hf", 0.9621, 0.2703, 0.8731], ["Lu", 0.1786, 0.6564, 0.887], ["N", 0.0026, 0.5018, 0.8037], ["O", 0.0018, 0.2156, 0.7386], ["Lu", 0.8907, 0.3266, 0.6547], ["O", 0.8163, 0.8256, 0.6805], ["N", 0.3769, 0.89, 0.9042], ["N", 0.8398, 0.6749, 0.8311], ["Hf", 0.1168, 0.3554, 0.7086], ["Hf", 0.5573, 0.0044, 0.8796], ["N", 0.4364, 0.9648, 0.7348], ["O", 0.5289, 0.5156, 0.7277], ["O", 0.7146, 0.349, 0.6306], ["Lu", 0.1399, 0.1591, 0.8162], ["Lu", 0.3877, 0.1131, 0.769], ["N", 0.0076, 0.0075, 0.957], ["O", 0.3351, 0.5998, 0.7996], ["O", 0.4834, 0.5241, 0.8488], ["O", 0.3298, 0.3504, 0.9138], ["N", 0.6117, 0.5487, 0.784], ["Lu", 0.7361, 0.4983, 0.6599], ["O", 0.8389, 0.1583, 0.6279], ["O", 0.5365, 0.9062, 0.8454], ["Hf", 0.1656, 0.1791, 0.9347], ["Hf", 0.9684, 0.8227, 0.6558], ["Hf", 0.6732, 0.715, 0.7136], ["O", 0.5305, 0.4656, 0.6635], ["O", 0.9859, 0.9911, 0.6314], ["O", 0.1409, 0.3175, 0.8511], ["Lu", 0.673, 0.6705, 0.935], ["N", 0.1693, 0.3373, 0.9614], ["O", 0.5003, 0.9839, 0.9616], ["Lu", 0.9342, 0.8245, 0.8647], ["Lu", 0.3372, 0.0148, 0.65], ["Hf", 0.1605, 0.6627, 0.6535], ["N", 0.3076, 0.8251, 0.6781], ["O", 0.4811, 0.1185, 0.8612], ["O", 0.8401, 0.1853, 0.9612], ["Lu", 0.4327, 0.562, 0.7636], ["Lu", 0.3258, 0.4661, 0.8792], ["Hf", 0.3408, 0.4993, 0.943], ["N", 0.2699, 0.3466, 0.6875], ["O", 0.3521, 0.2335, 0.8022], ["O", 0.9865, 0.2058, 0.6764], ["O", 0.835, 0.6783, 0.9604], ["O", 0.2221, 0.359, 0.6301], ["N", 0.3274, 0.6488, 0.6343], ["O", 0.3255, 0.1743, 0.9608], ["O", 0.0873, 0.4972, 0.6853], ["Lu", 0.8336, 0.0248, 0.9365], ["Lu", 0.4984, 0.8453, 0.6557], ["O", 0.481, 0.6506, 0.9132], ["O", 0.0899, 0.7869, 0.8796], ["Lu", 0.5409, 0.4167, 0.8197], ["O", 0.3484, 0.6715, 0.9618], ["O", 0.6347, 0.8223, 0.7979], ["O", 0.0994, 0.3127, 0.7969], ["O", 0.4887, 0.9942, 0.6282], ["Lu", 0.6858, 0.4686, 0.7503], ["Lu", 0.0102, 0.3672, 0.9409], ["O", 0.8608, 0.4315, 0.7472], ["Lu", 0.3453, 0.7272, 0.7178], ["Lu", 0.9586, 0.5682, 0.713], ["Lu", 0.6015, 0.1437, 0.707], ["Hf", 0.3747, 0.5073, 0.6582], ["O", 0.5098, 0.5108, 0.9619], ["O", 0.1767, 0.8457, 0.9608], ["O", 0.196, 0.5088, 0.9127], ["O", 0.7719, 0.5946, 0.7117], ["Lu", 0.2623, 0.0001, 0.8738], ["Lu", 0.6316, 0.1337, 0.8231], ["Lu", 0.4453, 0.3286, 0.7018], ["O", 0.4794, 0.6775, 0.6857], ["O", 0.6931, 0.351, 0.823], ["O", 0.3044, 0.1608, 0.6288], ["Lu", 0.3437, 0.0098, 0.9416], ["O", 0.198, 0.0317, 0.9131], ["N", 0.9897, 0.4665, 0.8655], ["O", 0.1445, 0.8197, 0.63], ["O", 0.99, 0.9909, 0.7903], ["O", 0.9712, 0.6529, 0.671], ["O", 0.1488, 0.743, 0.7254], ["O", 0.6594, 0.9654, 0.9095], ["O", 0.8141, 0.8283, 0.7442], ["Lu", 0.7897, 0.768, 0.7929], ["O", 0.7709, 0.3539, 0.6877], ["O", 0.1073, 0.02, 0.8507], ["N", 0.0, 0.2, 0.9099], ["O", 0.2055, 0.0462, 0.7411], ["O", 0.6619, 0.8464, 0.6306], ["Hf", 0.1552, 0.4812, 0.8217], ["O", 0.7672, 0.1513, 0.8598], ["Lu", 0.5754, 0.9408, 0.7695], ["Lu", 0.8135, 0.006, 0.6585], ["Hf", 0.4969, 0.8303, 0.9358], ["O", 0.7445, 0.1379, 0.7841], ["O", 0.2888, 0.6183, 0.8551], ["Hf", 0.8827, 0.512, 0.8336], ["Lu", 0.9317, 0.3191, 0.7728], ["O", 0.823, 0.6718, 0.6293], ["O", 0.0154, 0.4991, 0.6285], ["O", 0.5327, 0.7558, 0.741], ["O", 0.9921, 0.5201, 0.9613], ["O", 0.6571, 0.0111, 0.6834], ["O", 0.2468, 0.5137, 0.7348], ["Hf", 0.2666, 0.9472, 0.7117], ["Lu", 0.1544, 0.1754, 0.6556], ["N", 0.6615, 0.8325, 0.9578], ["Lu", 0.4903, 0.7097, 0.8308], ["Lu", 0.0062, 0.8309, 0.9365], ["N", 0.4215, 0.1305, 0.6883], ["O", 0.5329, 0.2667, 0.7402]]}, "structure_after_r2scan": {"lattice_angstrom": [[9.567, 5.524, 0.0], [-9.567, 5.524, 0.0], [0.0, 0.0, 47.439]], "sites_fractional": [["Ga", 0.0, 0.4979, 0.5903], ["Ga", 0.163, 0.8298, 0.5906], ["Ga", 0.9957, 0.9976, 0.5914], ["Ga", 0.1708, 0.3359, 0.5924], ["Ga", 0.3328, 0.6638, 0.5946], ["Ga", 0.3282, 0.1648, 0.591], ["Ga", 0.5002, 0.4983, 0.584], ["Ga", 0.6641, 0.8339, 0.5926], ["Ga", 0.5, 0.9981, 0.5904], ["Ga", 0.6739, 0.3317, 0.5932], ["Ga", 0.8319, 0.6641, 0.5911], ["Ga", 0.8322, 0.1627, 0.5902], ["N", 0.1685, 0.6659, 0.5781], ["N", 0.3303, 0.9985, 0.5778], ["N", 0.1621, 0.1657, 0.5779], ["N", 0.3341, 0.5006, 0.5773], ["N", 0.4966, 0.8287, 0.578], ["N", 0.5024, 0.3305, 0.579], ["N", 0.6663, 0.6674, 0.5778], ["N", 0.831, 0.9954, 0.5773], ["N", 0.6663, 0.1655, 0.5774], ["N", 0.834, 0.4999, 0.5774], ["N", 0.9978, 0.8325, 0.5779], ["N", 0.0028, 0.3316, 0.5779], ["Ga", 0.1676, 0.6668, 0.5371], ["Ga", 0.3329, 0.9993, 0.5368], ["Ga", 0.1653, 0.1665, 0.537], ["Ga", 0.3313, 0.5007, 0.5361], ["Ga", 0.4992, 0.8321, 0.5373], ["Ga", 0.5008, 0.331, 0.5365], ["Ga", 0.6686, 0.6693, 0.5362], ["Ga", 0.8331, 0.9993, 0.5367], ["Ga", 0.6666, 0.1665, 0.5367], ["Ga", 0.8335, 0.4999, 0.5367], ["Ga", 0.0001, 0.8337, 0.5368], ["Ga", 0.0005, 0.333, 0.5369], ["N", 0.0, 0.5, 0.5232], ["N", 0.1667, 0.8333, 0.5232], ["N", 0.0, 0.0, 0.5232], ["N", 0.1667, 0.3333, 0.5232], ["N", 0.3333, 0.6667, 0.5232], ["N", 0.3333, 0.1667, 0.5232], ["N", 0.5, 0.5, 0.5232], ["N", 0.6667, 0.8333, 0.5232], ["N", 0.5, 0.0, 0.5232], ["N", 0.6667, 0.3333, 0.5232], ["N", 0.8333, 0.6667, 0.5232], ["N", 0.8333, 0.1667, 0.5232], ["Ga", 0.0, 0.5, 0.4819], ["Ga", 0.1667, 0.8333, 0.4819], ["Ga", 0.0, 0.0, 0.4819], ["Ga", 0.1667, 0.3333, 0.4819], ["Ga", 0.3333, 0.6667, 0.4819], ["Ga", 0.3333, 0.1667, 0.4819], ["Ga", 0.5, 0.5, 0.4819], ["Ga", 0.6667, 0.8333, 0.4819], ["Ga", 0.5, 0.0, 0.4819], ["Ga", 0.6667, 0.3333, 0.4819], ["Ga", 0.8333, 0.6667, 0.4819], ["Ga", 0.8333, 0.1667, 0.4819], ["N", 0.1667, 0.6667, 0.4685], ["N", 0.3333, 1.0, 0.4685], ["N", 0.1667, 0.1667, 0.4685], ["N", 0.3333, 0.5, 0.4685], ["N", 0.5, 0.8333, 0.4685], ["N", 0.5, 0.3333, 0.4685], ["N", 0.6667, 0.6667, 0.4685], ["N", 0.8333, 1.0, 0.4685], ["N", 0.6667, 0.1667, 0.4685], ["N", 0.8333, 0.5, 0.4685], ["N", 0.0, 0.8333, 0.4685], ["N", 1.0, 0.3333, 0.4685], ["Ga", 0.1667, 0.6667, 0.4272], ["Ga", 0.3333, 1.0, 0.4272], ["Ga", 0.1667, 0.1667, 0.4272], ["Ga", 0.3333, 0.5, 0.4272], ["Ga", 0.5, 0.8333, 0.4272], ["Ga", 0.5, 0.3333, 0.4272], ["Ga", 0.6667, 0.6667, 0.4272], ["Ga", 0.8333, 1.0, 0.4272], ["Ga", 0.6667, 0.1667, 0.4272], ["Ga", 0.8333, 0.5, 0.4272], ["Ga", 0.0, 0.8333, 0.4272], ["Ga", 1.0, 0.3333, 0.4272], ["N", 0.0, 0.5, 0.4137], ["N", 0.1667, 0.8333, 0.4137], ["N", 0.0, 0.0, 0.4137], ["N", 0.1667, 0.3333, 0.4137], ["N", 0.3333, 0.6667, 0.4137], ["N", 0.3333, 0.1667, 0.4137], ["N", 0.5, 0.5, 0.4137], ["N", 0.6667, 0.8333, 0.4137], ["N", 0.5, 0.0, 0.4137], ["N", 0.6667, 0.3333, 0.4137], ["N", 0.8333, 0.6667, 0.4137], ["N", 0.8333, 0.1667, 0.4137], ["Ga", 0.0, 0.5, 0.3725], ["Ga", 0.1667, 0.8333, 0.3725], ["Ga", 0.0, 0.0, 0.3725], ["Ga", 0.1667, 0.3333, 0.3725], ["Ga", 0.3333, 0.6667, 0.3725], ["Ga", 0.3333, 0.1667, 0.3725], ["Ga", 0.5, 0.5, 0.3725], ["Ga", 0.6667, 0.8333, 0.3725], ["Ga", 0.5, 0.0, 0.3725], ["Ga", 0.6667, 0.3333, 0.3725], ["Ga", 0.8333, 0.6667, 0.3725], ["Ga", 0.8333, 0.1667, 0.3725], ["N", 0.1667, 0.6667, 0.359], ["N", 0.3333, 1.0, 0.359], ["N", 0.1667, 0.1667, 0.359], ["N", 0.3333, 0.5, 0.359], ["N", 0.5, 0.8333, 0.359], ["N", 0.5, 0.3333, 0.359], ["N", 0.6667, 0.6667, 0.359], ["N", 0.8333, 1.0, 0.359], ["N", 0.6667, 0.1667, 0.359], ["N", 0.8333, 0.5, 0.359], ["N", 0.0, 0.8333, 0.359], ["N", 1.0, 0.3333, 0.359], ["H", 0.3333, 1.0, 0.3375], ["H", 0.1667, 0.1667, 0.3375], ["H", 0.3333, 0.5, 0.3375], ["H", 0.5, 0.8333, 0.3375], ["H", 0.6667, 0.6667, 0.3375], ["H", 0.6667, 0.1667, 0.3375], ["H", 0.8333, 0.5, 0.3375], ["H", 0.0, 0.8333, 0.3375], ["H", 1.0, 0.3333, 0.3375], ["Ga", 0.001, 0.505, 0.9991], ["Ga", 0.167, 0.8334, 1.0], ["Ga", 0.0011, 0.0007, 0.9967], ["Ga", 0.1647, 0.3324, 0.0007], ["Ga", 0.3346, 0.6689, 0.0014], ["Ga", 0.3299, 0.169, 0.0], ["Ga", 0.5039, 0.5039, 0.0013], ["Ga", 0.6676, 0.8338, 0.9977], ["Ga", 0.5013, 0.9972, 0.0009], ["Ga", 0.6682, 0.335, 0.0072], ["Ga", 0.8348, 0.6695, 0.9989], ["Ga", 0.8366, 0.1693, 0.9995], ["N", 0.1681, 0.6689, 0.0138], ["N", 0.3356, 0.0029, 0.0131], ["N", 0.1645, 0.1656, 0.014], ["N", 0.3349, 0.5009, 0.014], ["N", 0.5028, 0.8337, 0.0142], ["N", 0.4998, 0.3339, 0.0138], ["N", 0.67, 0.6696, 0.0136], ["N", 0.8345, 0.001, 0.0126], ["N", 0.6674, 0.1667, 0.0134], ["N", 0.8334, 0.5034, 0.0139], ["N", 0.001, 0.8346, 0.0129], ["N", 0.9995, 0.337, 0.0139], ["Ga", 0.167, 0.6672, 0.0546], ["Ga", 0.3332, 0.0001, 0.0543], ["Ga", 0.1651, 0.1656, 0.0545], ["Ga", 0.333, 0.4999, 0.0548], ["Ga", 0.5011, 0.8329, 0.0548], ["Ga", 0.498, 0.3332, 0.0555], ["Ga", 0.6679, 0.6682, 0.0543], ["Ga", 0.834, 0.9995, 0.0536], ["Ga", 0.6672, 0.1648, 0.0553], ["Ga", 0.8357, 0.503, 0.0553], ["Ga", 0.0002, 0.8344, 0.0539], ["Ga", 0.0, 0.3339, 0.0545], ["N", 0.0, 0.5, 0.0682], ["N", 0.1667, 0.8333, 0.0682], ["N", 0.0, 0.0, 0.0682], ["N", 0.1667, 0.3333, 0.0682], ["N", 0.3333, 0.6667, 0.0682], ["N", 0.3333, 0.1667, 0.0682], ["N", 0.5, 0.5, 0.0682], ["N", 0.6667, 0.8333, 0.0682], ["N", 0.5, 0.0, 0.0682], ["N", 0.6667, 0.3333, 0.0682], ["N", 0.8333, 0.6667, 0.0682], ["N", 0.8333, 0.1667, 0.0682], ["Ga", 0.0, 0.5, 0.1095], ["Ga", 0.1667, 0.8333, 0.1095], ["Ga", 0.0, 0.0, 0.1095], ["Ga", 0.1667, 0.3333, 0.1095], ["Ga", 0.3333, 0.6667, 0.1095], ["Ga", 0.3333, 0.1667, 0.1095], ["Ga", 0.5, 0.5, 0.1095], ["Ga", 0.6667, 0.8333, 0.1095], ["Ga", 0.5, 0.0, 0.1095], ["Ga", 0.6667, 0.3333, 0.1095], ["Ga", 0.8333, 0.6667, 0.1095], ["Ga", 0.8333, 0.1667, 0.1095], ["N", 0.1667, 0.6667, 0.123], ["N", 0.3333, 1.0, 0.123], ["N", 0.1667, 0.1667, 0.123], ["N", 0.3333, 0.5, 0.123], ["N", 0.5, 0.8333, 0.123], ["N", 0.5, 0.3333, 0.123], ["N", 0.6667, 0.6667, 0.123], ["N", 0.8333, 1.0, 0.123], ["N", 0.6667, 0.1667, 0.123], ["N", 0.8333, 0.5, 0.123], ["N", 0.0, 0.8333, 0.123], ["N", 1.0, 0.3333, 0.123], ["Ga", 0.1667, 0.6667, 0.1642], ["Ga", 0.3333, 1.0, 0.1642], ["Ga", 0.1667, 0.1667, 0.1642], ["Ga", 0.3333, 0.5, 0.1642], ["Ga", 0.5, 0.8333, 0.1642], ["Ga", 0.5, 0.3333, 0.1642], ["Ga", 0.6667, 0.6667, 0.1642], ["Ga", 0.8333, 1.0, 0.1642], ["Ga", 0.6667, 0.1667, 0.1642], ["Ga", 0.8333, 0.5, 0.1642], ["Ga", 0.0, 0.8333, 0.1642], ["Ga", 1.0, 0.3333, 0.1642], ["N", 0.0, 0.5, 0.1777], ["N", 0.1667, 0.8333, 0.1777], ["N", 0.0, 0.0, 0.1777], ["N", 0.1667, 0.3333, 0.1777], ["N", 0.3333, 0.6667, 0.1777], ["N", 0.3333, 0.1667, 0.1777], ["N", 0.5, 0.5, 0.1777], ["N", 0.6667, 0.8333, 0.1777], ["N", 0.5, 0.0, 0.1777], ["N", 0.6667, 0.3333, 0.1777], ["N", 0.8333, 0.6667, 0.1777], ["N", 0.8333, 0.1667, 0.1777], ["Ga", 0.0, 0.5, 0.219], ["Ga", 0.1667, 0.8333, 0.219], ["Ga", 0.0, 0.0, 0.219], ["Ga", 0.1667, 0.3333, 0.219], ["Ga", 0.3333, 0.6667, 0.219], ["Ga", 0.3333, 0.1667, 0.219], ["Ga", 0.5, 0.5, 0.219], ["Ga", 0.6667, 0.8333, 0.219], ["Ga", 0.5, 0.0, 0.219], ["Ga", 0.6667, 0.3333, 0.219], ["Ga", 0.8333, 0.6667, 0.219], ["Ga", 0.8333, 0.1667, 0.219], ["N", 0.1667, 0.6667, 0.2325], ["N", 0.3333, 1.0, 0.2325], ["N", 0.1667, 0.1667, 0.2325], ["N", 0.3333, 0.5, 0.2325], ["N", 0.5, 0.8333, 0.2325], ["N", 0.5, 0.3333, 0.2325], ["N", 0.6667, 0.6667, 0.2325], ["N", 0.8333, 1.0, 0.2325], ["N", 0.6667, 0.1667, 0.2325], ["N", 0.8333, 0.5, 0.2325], ["N", 0.0, 0.8333, 0.2325], ["N", 1.0, 0.3333, 0.2325], ["H", 0.3333, 1.0, 0.254], ["H", 0.1667, 0.1667, 0.254], ["H", 0.3333, 0.5, 0.254], ["H", 0.5, 0.8333, 0.254], ["H", 0.6667, 0.6667, 0.254], ["H", 0.6667, 0.1667, 0.254], ["H", 0.8333, 0.5, 0.254], ["H", 0.0, 0.8333, 0.254], ["H", 1.0, 0.3333, 0.254], ["O", 0.4616, 0.0021, 0.7958], ["O", 0.8379, 0.807, 0.9068], ["O", 0.1323, 0.9712, 0.678], ["Lu", 1.0, 0.0171, 0.7487], ["Hf", 0.9566, 0.2637, 0.8729], ["Lu", 0.1701, 0.6483, 0.8877], ["N", 0.9938, 0.4793, 0.8062], ["O", 0.9978, 0.2069, 0.7386], ["Lu", 0.8864, 0.3204, 0.6551], ["O", 0.8142, 0.8197, 0.6811], ["N", 0.3702, 0.8829, 0.9041], ["N", 0.8402, 0.666, 0.8324], ["Hf", 0.1118, 0.3472, 0.7087], ["Hf", 0.5523, 0.0003, 0.88], ["N", 0.4316, 0.955, 0.7358], ["O", 0.5267, 0.5059, 0.7281], ["O", 0.7119, 0.345, 0.6308], ["Lu", 0.1392, 0.1511, 0.8167], ["Lu", 0.384, 0.0997, 0.7694], ["N", 0.0092, 0.0031, 0.9567], ["O", 0.3361, 0.6028, 0.7987], ["O", 0.4751, 0.5153, 0.8487], ["O", 0.3297, 0.3498, 0.9144], ["N", 0.6063, 0.5405, 0.7848], ["Lu", 0.7335, 0.4945, 0.6601], ["O", 0.8365, 0.153, 0.6281], ["O", 0.5285, 0.8981, 0.8463], ["Hf", 0.1641, 0.1766, 0.9346], ["Hf", 0.9666, 0.818, 0.6564], ["Hf", 0.6709, 0.707, 0.7144], ["O", 0.5263, 0.4586, 0.6634], ["O", 0.9838, 0.9863, 0.6316], ["O", 0.1354, 0.3112, 0.8503], ["Lu", 0.6699, 0.6669, 0.9352], ["N", 0.1655, 0.3353, 0.9613], ["O", 0.4971, 0.9807, 0.962], ["Lu", 0.9288, 0.8191, 0.8657], ["Lu", 0.3349, 0.0085, 0.6509], ["Hf", 0.1572, 0.6568, 0.6539], ["N", 0.3024, 0.8164, 0.6787], ["O", 0.4778, 0.115, 0.8619], ["O", 0.8395, 0.1792, 0.961], ["Lu", 0.4248, 0.5483, 0.7636], ["Lu", 0.3181, 0.4584, 0.8794], ["Hf", 0.3386, 0.4977, 0.9433], ["N", 0.267, 0.3391, 0.6881], ["O", 0.3497, 0.2233, 0.8027], ["O", 0.983, 0.1988, 0.6765], ["O", 0.8351, 0.6752, 0.9601], ["O", 0.2234, 0.3541, 0.6302], ["N", 0.3251, 0.6439, 0.6346], ["O", 0.3257, 0.1738, 0.9614], ["O", 0.0832, 0.4892, 0.6852], ["Lu", 0.8329, 0.0168, 0.9357], ["Lu", 0.4951, 0.839, 0.6564], ["O", 0.4791, 0.6491, 0.9135], ["O", 0.0756, 0.7796, 0.8852], ["Lu", 0.536, 0.4075, 0.8205], ["O", 0.3475, 0.6699, 0.9623], ["O", 0.6395, 0.8212, 0.8002], ["O", 0.112, 0.3107, 0.7947], ["O", 0.4851, 0.9875, 0.6284], ["Lu", 0.6823, 0.4596, 0.7513], ["Lu", 0.0046, 0.3627, 0.94], ["O", 0.8588, 0.4217, 0.7477], ["Lu", 0.3418, 0.7209, 0.7187], ["Lu", 0.9549, 0.5588, 0.7134], ["Lu", 0.599, 0.1361, 0.7083], ["Hf", 0.3719, 0.5016, 0.6592], ["O", 0.507, 0.5072, 0.9624], ["O", 0.1754, 0.8441, 0.9611], ["O", 0.1959, 0.5073, 0.9132], ["O", 0.771, 0.5887, 0.7128], ["Lu", 0.2601, 0.9896, 0.8746], ["Lu", 0.6302, 0.126, 0.8235], ["Lu", 0.443, 0.3196, 0.7021], ["O", 0.4774, 0.6711, 0.6865], ["O", 0.6872, 0.3419, 0.8245], ["O", 0.302, 0.1531, 0.6289], ["Lu", 0.3428, 0.0095, 0.9419], ["O", 0.2029, 0.0359, 0.9128], ["N", 0.9724, 0.4566, 0.8702], ["O", 0.1416, 0.8143, 0.6303], ["O", 0.9872, 0.9842, 0.7911], ["O", 0.9671, 0.6483, 0.6715], ["O", 0.1446, 0.7345, 0.7263], ["O", 0.6549, 0.9677, 0.9106], ["O", 0.81, 0.8212, 0.7449], ["Lu", 0.7862, 0.7588, 0.794], ["O", 0.7674, 0.3499, 0.688], ["O", 0.1059, 0.0087, 0.8508], ["N", 0.0005, 0.1956, 0.9092], ["O", 0.202, 0.0385, 0.7418], ["O", 0.6594, 0.8424, 0.6308], ["Hf", 0.1586, 0.4733, 0.8204], ["O", 0.7629, 0.1417, 0.8598], ["Lu", 0.5716, 0.9299, 0.7705], ["Lu", 0.8117, 0.0002, 0.659], ["Hf", 0.4935, 0.8275, 0.9358], ["O", 0.7423, 0.1294, 0.7842], ["O", 0.279, 0.6097, 0.8549], ["Hf", 0.8761, 0.4995, 0.8358], ["Lu", 0.9303, 0.3089, 0.773], ["O", 0.8204, 0.6675, 0.6295], ["O", 0.0104, 0.4929, 0.6287], ["O", 0.5289, 0.7449, 0.7421], ["O", 0.9881, 0.513, 0.9617], ["O", 0.6551, 0.0048, 0.6837], ["O", 0.2406, 0.5035, 0.735], ["Hf", 0.2605, 0.9378, 0.7124], ["Lu", 0.1529, 0.1695, 0.6558], ["N", 0.6596, 0.829, 0.9581], ["Lu", 0.4857, 0.7037, 0.8312], ["Lu", 0.0063, 0.8242, 0.9351], ["N", 0.4202, 0.1219, 0.6892], ["O", 0.5302, 0.2576, 0.7413]]}, "definitions": "The barrier for holes is the channel's valence edge less the insulator's, and that for electrons is the insulator's conduction edge less the channel's. By our own rule, the glass's valence edge passes over one filled level for every 20 anions, which in oxides usually puts it 0.2 to 0.7 eV under the highest, and with nitrogen can put it further. Its conduction edge passes over up to as many empty levels that are spread over fewer than ten atoms.", "run_times": ["r²SCAN and HSE06 on the channel's crystal (4 atoms): 11 s on 16 vCPUs (Intel Xeon).", "melt, quench and vibrations of the glass with PET-MAD, 6 runs (100 atoms): 1,238 to 2,257 s each on 4 vCPUs (AMD EPYC, Intel Xeon).", "r²SCAN relaxation of the glass in the DFT code, 6 runs (100 atoms): 292 to 908 s each on 16 vCPUs (Intel Xeon).", "levels of the glass in the DFT code, once with HSE06 and twice with dielectric-dependent PBE0, 6 runs (100 atoms): 770 to 1,617 s each on 16 vCPUs (Intel Xeon).", "melt and quench of the insulator on the channel with PET-MAD, 10 runs (284 atoms): 658 to 1,977 s each on 16 vCPUs (AMD EPYC, Intel Xeon).", "r²SCAN relaxation of the stack in the DFT code, 10 runs (374 atoms): 599 to 1,873 s each on 16 vCPUs (Intel Xeon)."]}